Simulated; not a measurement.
{"formula": "Sr2PaNpO8", "space_group": "P2/m", "property": "band gap", "method": {"name": "HSE06, without phonons or spin–orbit coupling, but for the values that name the coupling", "program": "dft", "known_error": "In our three tests on gaps that end in an empty f level, HSE06 without spin–orbit coupling lay 0 to 1.1 eV above the measured optical gap."}, "notes": ["The change that spin–orbit coupling makes to the gap is from HSE06 made self-consistent with it.", "Coordinates of k are in the reciprocal axes of the conventional cell.", "The remaining notes are on the crystal's structure and ground state.", "Few compounds of Pa have been made, so a missing competing phase is likelier than usual."], "values": {"band_gap_eV": 2.56, "gap_type": "indirect, but nearly direct", "valence_top_at": "zone-boundary point k = (0.5, 0, −0.5)", "conduction_bottom_at": "zone-boundary point k = (0.5, 0, 0)", "least_direct_gap_eV": 2.57, "least_direct_gap_at": "zone-boundary point k = (0.5, 0, −0.5)", "band_gap_with_spin_orbit_eV": 2.35, "least_direct_gap_with_spin_orbit_eV": 2.36}, "structure": {"cell": {"a": 3.99, "b": 7.462, "c": 5.738, "beta": 96.78}, "sites": [["Sr", "2i", 0, 0.2521, 0], ["Pa", "1g", 0.5, 0, 0.5], ["Np", "1h", 0.5, 0.5, 0.5], ["O", "2m", 0.0578, 0, 0.2784], ["O", "2n", 0.0874, 0.5, 0.295], ["O", "4o", 0.4405, 0.2696, 0.7102]], "relaxed_in": "r²SCAN", "starting_structure": "a calculated one from the Alexandria database"}, "ground_state": {"method": "r²SCAN", "program": "dft", "energy_above_hull_meV_per_atom": 105, "band_gap_eV": 1.23, "band_gap_with_spin_orbit_eV": 1.09, "magnetic_order": "none"}, "run_times": {"this_property": ["HSE06 single point with band energies, 2 runs (12 atoms): 63 s (24 k-points, bands at 3 k-points) and 91 s (84 k-points, bands at 7 k-points) on 16 vCPUs.", "HSE06+SOC single point with band energies (12 atoms, 24 k-points, bands at 3 k-points): 3.1 min on 16 vCPUs (Intel Xeon).", "Together these used 91 vCPU-minutes."]}}